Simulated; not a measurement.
{"formula": "In2SeS", "space_group": "P3m1", "property": "second-order optical susceptibility", "method": {"name": "r²SCAN perturbation theory to third order, for the electrons at low frequency with the ions held, on the structure from r²SCAN+rVV10", "program": "The DFT code, with our own scripts for the figures over directions", "known_error": "In our tests on CdTe, ZnGeP₂, GaAs and ZnO, whose gaps in r²SCAN are under 1.5 eV, the largest entries were 1.2, 1.2, 1.35 and 3.2 times those measured with infrared light (ZnO's by Zu et al., arXiv:2304.14532), and a smaller entry was far rougher."}, "notes": ["The response has local fields but no excitons, and keeps r²SCAN's own gap, which is about 1.0 eV on its k-mesh, though a mesh can miss the band edges.", "d is half of χ⁽²⁾, in Voigt's notation with x along a and z along c. Symmetry, and Kleinman's at low frequency, gives the entries that aren't listed, and all change sign in the inverted crystal.", "A powder's d is Kurtz and Perry's root mean square over orientations, which ignores phase matching. The largest d is a size, without its sign."], "caution": "The crystal's structure or ground state is in some doubt; see the notes after the results.", "structure": {"cell": {"a": 4.01, "c": 9.244}, "sites": [["In", "1a", 0, 0, 0], ["In", "1b", "1/3", "2/3", 0.4262], ["Se", "1a", 0, 0, 0.5609], ["S", "1b", "1/3", "2/3", 0.1664]], "relaxed_in": "r²SCAN+rVV10", "starting_structure": "a calculated one from the Alexandria database"}, "values": {"powder_d_pm_per_V": 45.8, "largest_d_with_pump_and_harmonic_polarised_alike_pm_per_V": 99.2, "light_polarised_for_that_d": "along c", "d_pm_per_V": {"d33": 99.2, "d22": -30.4, "d31": -18.9}, "refractive_indices_for_light_polarised": {"across c": 2.612, "along c": 2.356}, "miller_ratio_pm_per_V": 0.292}, "ground_state": {"method": "r²SCAN+rVV10", "program": "dft", "energy_above_hull_meV_per_atom": 159, "magnetic_order": "none"}, "notes_on_the_results": {"notes": ["Miller's ratio is the powder's d over the cube of the mean linear susceptibility. The run bounds its own numerical error at 0.05 pm/V in an entry of d.", "The remaining notes are on the crystal's structure and ground state.", "In a separate calculation of its elastic constants at 0 K, a strain lowered the structure's energy, so it came out mechanically unstable. These values are for it undistorted.", "At its size, the gap in r²SCAN+rVV10 is typically 20 to 40% too narrow, by our tests, and can be under half the real one."]}, "run_times": {"this_property": ["r²SCAN DFPT Raman tensors and χ⁽²⁾ with their ground state (4 atoms, 108 k-points, 864-point k-mesh for the density and further k-points of its own for the field's response): 75 s on 16 vCPUs (Intel Xeon)."]}}